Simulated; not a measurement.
{"material": "amorphous SiO₂/largely crystalline HfO₂ with an oxide layer of 50% Al and 50% In", "family": "dipole layers between amorphous silica and largely crystalline hafnia", "design": {"dopant": "Al", "codopant": "In", "share": 50}, "added_cations_1e14_per_cm2": {"Al": 3.63, "In": 3.63}, "method": "Learned potentials made this structure. NEP89 quenched the two films, and PET-MAD relaxed them, and then, with every mass set to 25 u, melted the middle of the stack at 5000 K, held it at 3200 K for 4.5 ps, cooled it to 1400 K in 9 ps and then to 100 K, and relaxed it. r²SCAN at 500 eV (PAW, Γ point, dipole correction) then relaxed it for up to 12 steps, towards 0.12 eV/Å. Atoms tagged 0 stayed where the potentials put them, and those tagged 2 moved as one body. The undoped stacks' and crystalline oxides' values were calculated beforehand in the DFT code, with the same PAW files. A threshold shift is the vacuum step of a blank, which is the same stack with a layer of HfO₂, less this stack's.", "check_against_measurements": "This method missed its check: for six elements, differences between mean shifts were 0.32 V off, where 0.25 was allowed and predicting no change gives 0.44. That supports a large change's direction, and not its size. The other quantities are unchecked. Measured with Al alone, in other stacks: +40 mV for each 10¹⁴/cm² (Suarez-Segovia et al., IEEE Electron Device Letters), and +0.12 V for 0.56 nm of its oxide (Zheng et al., IEEE Transactions on Electron Devices, 2022). No measured shift was compared for In.", "limits": "There is no silicon channel, gate metal or fixed charge, and the layer was put at the interface by hand. The potentials have no explicit long-range electrostatics. PET-MAD's energies favour large dipoles more than r²SCAN's do, so it probably exaggerates differences between layers. The slab's free faces can set its gap. The melt's height is fixed by an assumed volume for each oxide, which the added thickness mostly repeats.", "note": "This is one small glass. Its step scatters from glass to glass by 0.6 to 1.2 V, depending on the layer, so only the mean of many is a prediction. A state's shares are as the DFT code divides it among the atoms, and another division would give other shares.", "zero_of_the_shifts": "The blank only adds HfO₂ to HfO₂, which should shift nothing, yet its vacuum step lies 0.26 ± 0.05 V from that of the stack with no layer, for an unknown cause. So the zero of these shifts is unsure by about that much, and those from the blank were mostly more negative than the measured ones.", "threshold_shift_of_all_cells_V": {"mean": 0.037, "standard_error": 0.075, "cells": 128, "mean_from_the_stack_with_no_layer": 0.302}, "r2SCAN": {"vacuum_step_hafnia_less_silica_eV": -1.805, "slab_gap_eV": 3.163, "highest_filled_state_shares": {"O": 0.95, "Si": 0.01, "Hf": 0.01, "Al": 0.02, "In": 0.01}, "lowest_empty_state_shares": {"O": 0.55, "Si": 0.03, "Hf": 0.02, "Al": 0.02, "In": 0.38}, "threshold_shift_V": 0.246, "largest_force_left_eV_per_angstrom": 0.085, "dopants": {"Al": {"effective_coordination_number": 4.49, "oxygen_bond_angstrom": 1.831, "share_of_its_oxygens_on_Si": 0.33, "share_of_its_oxygens_on_Hf": 0.53}, "In": {"effective_coordination_number": 4.32, "oxygen_bond_angstrom": 2.115, "share_of_its_oxygens_on_Si": 0.43, "share_of_its_oxygens_on_Hf": 0.43}}, "Si_O_Si_bridges": 44, "oxygens_on_one_Si": 9, "O_O_bonds": 0}, "structure_from_the_learned_potentials": {"cell_angstrom": [10.5, 10.5, 29.0], "elements": "O O Si O O O O Si Si O O Si O O O Si O O Si Si Si O O Si O O O Si O O Si Si O O O O O Si Si O O O Si Si O O Si O O Si O O O O O O O O O Si O Si Si O O O O Si Si O O Si O Hf O Hf O Hf Hf O O Hf Hf O O O O Hf O O O O O O O Hf O Hf O Hf O Hf O O Hf O O Hf O O O Hf O Hf O O O O O Hf O O O Hf O O O O Hf Hf O Hf Hf Hf O O O Hf O O O O O Hf O Al O O O O In In O O Al O O O Al Al O In In O", "tags": "01110100010100111001001000001100110001001010111011101010000110101111011111221112112122221122211211111212211122222222111112111212122112122221122211111111111111111111", "positions_angstrom": [[2.293, 9.936, 7.403], [7.628, 0.595, 10.413], [5.01, 7.677, 12.366], [5.315, 4.666, 10.63], [10.026, 10.475, 7.608], [4.556, 1.239, 12.785], [7.614, 9.796, 6.3], [3.198, 8.731, 6.809], [0.568, 2.601, 8.876], [3.378, 5.848, 15.535], [9.346, 1.275, 5.512], [5.642, 0.144, 13.433], [1.461, 1.271, 8.884], [9.196, 4.045, 5.643], [8.637, 5.062, 13.162], [6.311, 5.836, 10.101], [5.453, 6.812, 13.652], [6.15, 9.936, 8.455], [1.002, 10.329, 8.303], [8.697, 4.395, 11.724], [3.392, 6.002, 7.685], [3.493, 7.612, 7.962], [10.277, 4.311, 11.414], [0.441, 7.893, 6.009], [5.853, 1.203, 6.494], [0.282, 7.858, 7.65], [1.754, 5.787, 7.752], [6.083, 5.442, 6.951], [1.097, 9.038, 12.475], [7.19, 0.605, 13.308], [0.398, 6.431, 8.461], [9.341, 2.633, 6.432], [7.777, 5.201, 10.607], [3.674, 2.68, 10.611], [2.081, 8.043, 5.737], [0.166, 2.857, 7.334], [4.703, 9.292, 6.327], [3.803, 4.251, 10.223], [6.062, 10.117, 6.839], [10.09, 9.16, 5.427], [1.599, 7.639, 14.567], [6.029, 2.026, 8.954], [8.577, 7.627, 15.443], [9.2, 10.286, 6.203], [0.885, 9.549, 9.78], [1.252, 3.875, 9.557], [0.984, 10.187, 11.281], [9.614, 5.577, 7.865], [10.081, 0.542, 11.592], [3.814, 1.237, 11.326], [9.656, 2.231, 9.642], [6.267, 6.156, 8.394], [3.338, 7.614, 12.338], [4.55, 5.86, 6.484], [5.285, 0.06, 14.994], [10.116, 6.56, 5.497], [7.469, 5.895, 6.177], [5.995, 3.833, 6.954], [8.076, 2.392, 7.412], [6.192, 0.559, 9.624], [4.833, 0.315, 10.454], [9.087, 5.544, 6.288], [8.932, 1.473, 10.848], [3.85, 4.76, 8.655], [0.872, 6.288, 12.526], [2.688, 5.056, 11.122], [5.776, 7.148, 10.978], [1.073, 5.063, 10.82], [6.465, 2.39, 7.437], [8.426, 2.696, 11.905], [0.558, 6.422, 10.029], [1.812, 7.566, 12.916], [6.518, 4.667, 19.957], [7.942, 0.34, 19.392], [4.618, 0.529, 21.563], [8.11, 1.79, 23.142], [2.485, 9.768, 16.096], [1.325, 5.924, 19.287], [5.174, 6.442, 15.549], [6.356, 2.942, 23.571], [7.027, 7.885, 15.961], [6.335, 8.768, 17.771], [9.856, 4.376, 22.04], [0.912, 2.426, 17.912], [4.618, 5.778, 21.558], [9.863, 0.5, 23.516], [1.107, 0.534, 21.559], [4.612, 7.038, 23.139], [4.634, 2.181, 17.568], [2.326, 0.589, 11.479], [9.866, 8.191, 23.569], [8.114, 8.506, 21.756], [4.615, 8.505, 21.751], [9.362, 1.848, 19.381], [6.183, 7.138, 19.216], [4.611, 1.791, 23.142], [1.62, 4.961, 17.535], [4.657, 5.914, 19.466], [6.228, 9.774, 19.884], [8.059, 3.404, 19.256], [7.345, 3.076, 17.397], [1.108, 1.791, 23.141], [8.216, 8.192, 18.532], [1.107, 3.258, 21.749], [1.11, 7.042, 23.136], [3.16, 9.768, 19.853], [2.842, 1.83, 19.472], [2.803, 3.298, 18.02], [6.367, 0.5, 23.514], [4.61, 3.252, 21.747], [2.86, 5.749, 23.501], [9.863, 9.628, 22.043], [8.106, 5.784, 21.559], [2.859, 4.372, 22.037], [8.108, 3.257, 21.751], [1.102, 5.782, 21.556], [6.575, 1.868, 19.651], [2.801, 4.546, 19.888], [9.296, 7.724, 13.991], [10.183, 8.588, 18.227], [2.993, 7.102, 19.343], [2.86, 8.188, 23.567], [1.134, 10.016, 18.204], [4.682, 0.811, 19.45], [9.679, 4.554, 19.974], [6.361, 5.749, 23.515], [4.605, 7.683, 17.143], [6.36, 8.19, 23.573], [2.961, 8.833, 18.002], [6.366, 9.624, 22.045], [8.118, 0.533, 21.56], [0.833, 1.074, 19.406], [8.152, 6.401, 19.534], [6.359, 4.375, 22.042], [8.286, 5.202, 18.004], [9.858, 2.942, 23.569], [2.86, 0.499, 23.51], [8.112, 7.038, 23.143], [2.859, 2.94, 23.567], [5.444, 9.221, 12.647], [9.81, 9.902, 19.87], [1.113, 8.508, 21.745], [9.857, 5.75, 23.511], [2.864, 9.624, 22.042], [1.312, 7.439, 17.422], [9.972, 5.97, 13.896], [4.545, 4.672, 17.924], [4.618, 10.111, 17.798], [10.171, 7.075, 19.552], [2.65, 2.653, 15.987], [3.772, 0.876, 15.992], [0.689, 9.524, 14.989], [9.59, 8.693, 16.268], [0.646, 5.084, 15.019], [5.69, 3.556, 17.167], [6.255, 4.725, 15.892], [8.816, 6.027, 15.652], [9.017, 3.255, 15.415], [8.055, 4.531, 16.308], [1.725, 6.142, 15.989], [0.004, 1.007, 14.762], [0.587, 3.001, 15.769], [8.632, 1.697, 14.108], [7.454, 10.429, 17.557]]}, "structure_after_r2SCAN": {"cell_angstrom": [10.5, 10.5, 29.0], "elements": "O O Si O O O O Si Si O O Si O O O Si O O Si Si Si O O Si O O O Si O O Si Si O O O O O Si Si O O O Si Si O O Si O O Si O O O O O O O O O Si O Si Si O O O O Si Si O O Si O Hf O Hf O Hf Hf O O Hf Hf O O O O Hf O O O O O O O Hf O Hf O Hf O Hf O O Hf O O Hf O O O Hf O Hf O O O O O Hf O O O Hf O O O O Hf Hf O Hf Hf Hf O O O Hf O O O O O Hf O Al O O O O In In O O Al O O O Al Al O In In O", "tags": "01110100010100111001001000001100110001001010111011101010000110101111011111221112112122221122211211111212211122222222111112111212122112122221122211111111111111111111", "positions_angstrom": [[2.293, 9.936, 7.403], [7.63, 0.547, 10.364], [4.97, 7.653, 12.193], [5.311, 4.644, 10.625], [10.026, 10.475, 7.608], [4.526, 1.17, 12.803], [7.614, 9.796, 6.3], [3.198, 8.731, 6.809], [0.568, 2.601, 8.876], [3.314, 5.786, 15.22], [9.346, 1.275, 5.512], [5.66, 0.041, 13.335], [1.461, 1.271, 8.884], [9.196, 4.045, 5.643], [8.507, 5.027, 13.042], [6.306, 5.797, 10.049], [5.397, 6.76, 13.448], [6.15, 9.936, 8.455], [1.002, 10.329, 8.303], [8.65, 4.335, 11.627], [3.392, 6.002, 7.685], [3.493, 7.612, 7.962], [10.251, 4.281, 11.412], [0.441, 7.893, 6.009], [5.853, 1.203, 6.494], [0.282, 7.858, 7.65], [1.754, 5.787, 7.752], [6.083, 5.442, 6.951], [1.066, 9.02, 12.4], [7.192, 0.519, 13.175], [0.398, 6.431, 8.461], [9.341, 2.633, 6.432], [7.769, 5.134, 10.486], [3.653, 2.678, 10.641], [2.081, 8.043, 5.737], [0.166, 2.857, 7.334], [4.703, 9.292, 6.327], [3.793, 4.243, 10.221], [6.062, 10.117, 6.839], [10.09, 9.16, 5.427], [1.537, 7.583, 14.388], [6.029, 2.026, 8.954], [8.534, 7.642, 15.092], [9.2, 10.286, 6.203], [0.903, 9.525, 9.751], [1.235, 3.872, 9.573], [0.97, 10.192, 11.229], [9.614, 5.577, 7.865], [10.07, 0.519, 11.533], [3.797, 1.23, 11.326], [9.645, 2.212, 9.605], [6.267, 6.156, 8.394], [3.299, 7.627, 12.156], [4.55, 5.86, 6.484], [5.337, -0.107, 14.899], [10.116, 6.56, 5.497], [7.469, 5.895, 6.177], [5.995, 3.833, 6.954], [8.076, 2.392, 7.412], [6.181, 0.557, 9.613], [4.818, 0.33, 10.441], [9.087, 5.544, 6.288], [8.916, 1.438, 10.788], [3.85, 4.76, 8.655], [0.874, 6.239, 12.368], [2.682, 5.05, 11.106], [5.758, 7.141, 10.839], [1.052, 5.081, 10.847], [6.465, 2.39, 7.437], [8.382, 2.65, 11.825], [0.534, 6.42, 10.018], [1.795, 7.528, 12.762], [6.466, 4.718, 19.58], [7.922, 0.379, 19.0], [4.583, 0.584, 21.176], [8.075, 1.846, 22.755], [2.508, 9.776, 15.724], [1.258, 5.958, 18.929], [5.094, 6.365, 15.318], [6.321, 2.997, 23.184], [6.99, 7.873, 15.616], [6.292, 8.84, 17.352], [9.821, 4.432, 21.652], [0.922, 2.433, 17.533], [4.582, 5.834, 21.17], [9.828, 0.555, 23.129], [1.072, 0.589, 21.171], [4.577, 7.093, 22.752], [4.621, 2.222, 17.246], [2.311, 0.578, 11.479], [9.831, 8.247, 23.182], [8.078, 8.562, 21.368], [4.58, 8.561, 21.363], [9.348, 1.885, 18.994], [6.141, 7.205, 18.839], [4.576, 1.846, 22.755], [1.576, 4.969, 17.204], [4.615, 5.988, 19.072], [6.207, 9.83, 19.502], [8.041, 3.448, 18.916], [7.341, 3.084, 17.071], [1.073, 1.847, 22.754], [8.163, 8.261, 18.153], [1.072, 3.313, 21.362], [1.074, 7.097, 22.748], [3.063, 9.826, 19.491], [2.818, 1.877, 19.121], [2.79, 3.332, 17.675], [6.332, 0.556, 23.126], [4.575, 3.308, 21.36], [2.824, 5.804, 23.114], [9.828, 9.684, 21.655], [8.071, 5.839, 21.171], [2.824, 4.427, 21.65], [8.072, 3.312, 21.364], [1.066, 5.837, 21.168], [6.55, 1.908, 19.296], [2.783, 4.593, 19.506], [9.214, 7.666, 13.629], [10.133, 8.617, 17.848], [2.932, 7.145, 18.992], [2.825, 8.244, 23.18], [1.079, 10.049, 17.778], [4.666, 0.874, 19.088], [9.676, 4.596, 19.593], [6.326, 5.804, 23.128], [4.544, 7.685, 16.838], [6.325, 8.246, 23.185], [2.915, 8.864, 17.661], [6.331, 9.679, 21.658], [8.083, 0.589, 21.173], [0.818, 1.083, 19.02], [8.089, 6.471, 19.16], [6.324, 4.431, 21.654], [8.228, 5.238, 17.666], [9.823, 2.998, 23.182], [2.825, 0.555, 23.122], [8.077, 7.094, 22.756], [2.824, 2.996, 23.18], [5.424, 9.18, 12.486], [9.786, 9.939, 19.487], [1.077, 8.564, 21.358], [9.822, 5.805, 23.124], [2.828, 9.68, 21.655], [1.248, 7.442, 17.096], [9.888, 5.924, 13.694], [4.549, 4.739, 17.518], [4.562, 10.141, 17.476], [10.11, 7.13, 19.193], [2.675, 2.675, 15.626], [3.768, 0.908, 15.63], [0.697, 9.555, 14.71], [9.539, 8.739, 15.883], [0.614, 5.031, 14.72], [5.695, 3.568, 16.834], [6.266, 4.69, 15.536], [8.857, 6.068, 15.405], [9.025, 3.265, 15.16], [8.052, 4.55, 15.98], [1.671, 6.122, 15.681], [-0.01, 1.018, 14.522], [0.604, 2.988, 15.425], [8.569, 1.651, 14.009], [7.432, 10.493, 17.158]]}, "run_times": ["melt and quench of 2 cells with the learned potential PET-MAD, 64 runs (164 atoms): 1,983 to 5,738 s each on 4 vCPUs (AMD EPYC, Intel Xeon).", "r²SCAN relaxation, 128 runs (164 atoms): 97 to 1,461 s each on 16 vCPUs (AMD EPYC, Intel Xeon).", "HSE06 single point, 4 runs (164 atoms): 412 to 609 s each on 16 vCPUs (AMD EPYC)."]}